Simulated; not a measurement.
{"formula": "CaMgSiO4", "space_group": "Pnma", "property": "relaxed structure and ground state", "method": {"name": "PBEsol", "program": "dft", "in_general": "The crystal is relaxed with density functional theory in a plane-wave PAW code, using PBEsol, a GGA functional, with spin. DFT starts from a learned potential's guess (PET-MAD or PET-OMat) where that lies near the starting structure, and from the starting structure too where the guess goes far. A few collinear magnetic orders are tried wherever a moment survives, and the relaxation keeps the starting symmetry unless such an order lowers it. All this is at 0 K, for perfectly ordered crystals, without zero-point energy, spin–orbit coupling, a Hubbard U or long-range dispersion forces."}, "values": {"volume_Å3_per_atom": 12.11, "density_g_per_cm3": 3.06, "formation_energy_eV_per_atom": -3.031, "band_gap_eV": 4.68, "least_direct_gap_eV": 4.68, "magnetic_order": "none"}, "structure": {"cell": {"a": 11.074, "b": 6.353, "c": 4.82}, "sites": [["Ca", "4c", 0.2237, 0.25, 0.48], ["Mg", "4a", 0, 0, 0], ["Si", "4c", 0.4189, 0.25, 0.9126], ["O", "4c", 0.0523, 0.25, 0.7465], ["O", "4c", 0.4223, 0.25, 0.2501], ["O", "8d", 0.1479, 0.5436, 0.2729]], "relaxed_in": "PBEsol", "starting_structure": "a measured one from the Crystallography Open Database", "before_relaxation": {"space_group": "Pnma", "cell": {"a": 11.11, "b": 6.389, "c": 4.828}, "sites": [["Ca", "4c", 0.2232, 0.25, 0.4775], ["Mg", "4a", 0, 0, 0], ["Si", "4c", 0.4184, 0.25, 0.911], ["O", "4c", 0.051, 0.25, 0.746], ["O", "4c", 0.4223, 0.25, 0.2457], ["O", "8d", 0.1475, 0.5457, 0.2733]]}}, "measured": ["Measured at an unlisted temperature: a = 11.110 Å, b = 6.389 Å and c = 4.828 Å (Pilati et al., Acta Crystallographica B, 1995; COD 2101344). The relaxed volume is 1.1% smaller. In the measured cell, the relaxed fractional coordinates put every atom within 0.03 Å of its measured place."], "notes_on_the_results": {"notes": ["Relaxed CaMgSiO₄: space group Pnma, 28 atoms in the primitive cell, 12.11 Å³ per atom, 3.06 g/cm³", "Neighbours: Ca has 6 O at 2.28 to 2.46 Å [CaO₆ octahedron, angles 66 to 110°]. Mg has 6 O (2 at 2.09, 2 at 2.12 and 2 at 2.17 Å) [MgO₆ octahedron, angles 76 to 104°]. Si has 4 O (1 at 1.63, 2 at 1.65 and 1 at 1.66 Å) [SiO₄ tetrahedron, angles 102 to 116°]. O1 has 1 Si at 1.66 Å, 2 Mg at 2.09 Å and 1 Ca at 2.29 Å. O2 has 1 Si at 1.63 Å, 2 Mg at 2.17 Å and 1 Ca at 2.46 Å. O3 has 1 Si at 1.65 Å, 1 Mg at 2.12 Å and 2 Ca at 2.28 and 2.39 Å. The shortest Mg–Si distance is 2.70 Å, Ca–Si 3.00 Å, Mg–Mg 3.18 Å, Ca–Mg 3.45 Å and Si–Si 3.74 Å.", "Formation energy: −3.031 eV per atom, from fcc Ca (space group Fm-3m), hcp Mg (space group P6_3/mmc), Si (space group Fd-3m) and O₂ molecules.", "Magnetism: no moments survive from a start with parallel spins.", "Band gap (PBEsol): 4.68 eV, direct, at Γ."]}, "run_times": {"this_calculation": ["PBEsol single point, 2 runs (28 atoms): 27 s (24 k-points, spin-polarised) and 41 s (120 k-points) on 4 vCPUs (Intel Xeon).", "PBEsol relaxation (28 atoms, 24 k-points, 5 steps): 30 s on 4 vCPUs (Intel Xeon).", "PBEsol single point with band energies (28 atoms, 24 k-points, bands at 67 k-points): 7 s on 16 vCPUs (AMD EPYC).", "PBEsol single point with band energies (28 atoms, 24 k-points, bands at 4 k-points): 17 s on 4 vCPUs (Intel Xeon).", "Together these used 9.5 vCPU-minutes."]}}